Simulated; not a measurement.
{"formula": "CoGe", "space_group": "C2/m", "property": "relaxed structure and formation energy", "method": {"name": "r²SCAN", "program": "dft", "known_error": "On alloys and other crystals with few anions or none in our tests, it missed measured formation enthalpies by 0.05 eV per atom and volumes by 1.5% on average."}, "notes": ["A learned potential took the relaxation's first steps, and DFT finished it. No distortion of lower symmetry was looked for, except any that an order of spins or orbitals brings, so the crystal may be unstable against one.", "The hull is built from a list of measured and predicted phases of these elements, in the same method. Most of those were relaxed by a learned potential and then loosely by DFT, which in a few left the potential's cell as it was.", "In our tests the cohesive energies of 22 transition metals missed by 0.4 eV per atom on average, and a compound carries its elements' errors in proportion.", "The states at the Fermi level are averaged over about 0.1 eV.", "A label such as Co1 counts that element's sites, in the structure's order.", "The formation energy is relative to ferromagnetic fcc Co (lower in r²SCAN than its usual form) and diamond Ge.", "The relaxed crystal is itself among the listed phases, one from the Materials Project.", "r²SCAN puts the magnetic metals Cr, Fe and Co too low in energy beside many of their compounds, so one that has been made can seem unstable, most of all where that element is among its competing phases. In our tests, the formation energies of CoSb, Co₂P, Zr₂Co, HfCo₂, FeGe, FeSi and Cr₃Si lay about 0.1 to 0.2 eV per atom above measured ones, but those of Pt's alloys with Cr or Fe (CrPt₃, FePt, FePt₃ and Fe₃Pt) lay about as far below."], "structure": {"cell": {"a": 11.621, "b": 3.712, "c": 4.874, "beta": 99.38}, "sites": [["Co", "2a", 0, 0, 0], ["Co", "2c", 0, 0, 0.5], ["Co", "4i", 0.1954, 0, 0.3252], ["Ge", "4i", 0.1837, 0, 0.818], ["Ge", "4i", 0.4307, 0, 0.7194]], "relaxed_in": "r²SCAN", "before_relaxation": {"source": "a calculated one from the Materials Project", "space_group": "C2/m", "cell": {"a": 11.626, "b": 3.71, "c": 4.872, "beta": 99.5}, "sites": [["Co", "2a", 0, 0, 0], ["Co", "2c", 0, 0, 0.5], ["Co", "4i", 0.1956, 0, 0.3254], ["Ge", "4i", 0.1837, 0, 0.8183], ["Ge", "4i", 0.4302, 0, 0.7176]]}}, "values": {"formation_energy_eV_per_atom": -0.046, "energy_above_hull_meV_per_atom": 58, "cohesive_energy_eV_per_atom": 4.35, "band_gap_eV": 0.0, "states_at_fermi_level_per_eV_per_atom": 0.48, "unenhanced_sommerfeld_coefficient_mJ_per_K2_per_mol_of_atoms": 1.13, "density_g_per_cm3": 8.42, "volume_Å3_per_atom": 12.97, "magnetic_order": "none", "dimensions_of_bonding": 3, "is_polar": false, "nearest_neighbours_Å": {"Co–Ge": 2.35}, "neighbours": {"Co1": "6 Ge (4 at 2.37 and 2 at 2.44 Å) and 4 Co (2 at 2.44 and 2 at 2.55 Å)", "Co2": "6 Ge (4 at 2.35 and 2 at 2.43 Å) and 4 Co (2 at 2.44 and 2 at 2.55 Å)", "Co3": "6 Ge at 2.35 to 2.50 Å and 4 Co (2 at 2.55 and 2 at 2.69 Å)", "Ge1": "6 Co at 2.43 to 2.50 Å and 2 Ge at 2.84 Å", "Ge2": "6 Co (4 at 2.35 and 2 at 2.37 Å)"}, "lowest_mixture_of_other_formulas": [{"formula": "Co4Ge5", "space_group": "P-4c2", "share_of_atoms": 0.643, "formation_energy_eV_per_atom": -0.02, "structure_is_by_analogy": true}, {"formula": "Co3Ge2", "space_group": "R-3m", "share_of_atoms": 0.357, "formation_energy_eV_per_atom": -0.025, "structure_is_from": "OQMD"}], "energy_above_that_mixture_meV_per_atom": -25}, "measured": ["Measured on CoGe (P213): band gap 0 eV (metallic, no gap).", "Measured: density 8.24 g/cm³ (Ni3Sn4 type, pycnometric)."], "notes_on_the_results": {"notes": ["The crystal lies 58 meV per atom above another structure of this formula, one built by analogy with a form of NiGe, in space group Pnma. That structure has a formation energy of −0.104 eV per atom and 13.1 Å³ per atom, and is listed with 8 atoms in its primitive cell. On its own mesh of k-points, that structure's gap is 0.2 eV in r²SCAN (a full calculation may find another magnetic order, and a gap that differs by about 1 eV).", "No lower state came from starting with parallel or opposed spins."]}, "run_times": {"relaxation_and_ground_state": ["r²SCAN single point, 14 runs (8 atoms): from 21 s (360 k-points, light settings) to 7.8 min (100 k-points, spin-polarised) on 4 vCPUs, summing to 43 min.", "r²SCAN single point, 6 runs: from 14 s (8 atoms, 972 k-points) to 1.9 min (16 atoms, 192 k-points, spin-polarised, light settings) on 16 vCPUs, summing to 6.0 min.", "r²SCAN relaxation (8 atoms, 392 k-points, 6 steps): 43 s on 16 vCPUs (AMD EPYC).", "r²SCAN single point with band energies (8 atoms, 480 k-points, bands at 577 k-points): 25 s on 16 vCPUs (AMD EPYC).", "Together these used 4.8 vCPU-hours."]}}